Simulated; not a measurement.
{"formula": "Ca2Ge3O8", "space_group": "C2/m", "property": "effective masses", "method": {"name": "r²SCAN without spin–orbit coupling or phonons, as the bare bands' conductivity masses, averaged over each edge's carriers at 300 K", "program": "The DFT code and BoltzTraP2 26.3.1"}, "notes": ["A carrier's mass is the harmonic mean over directions.", "The distance to the next band is the least at one k-point, among the states within 0.1 eV of the edge.", "Coordinates of k are in the reciprocal axes of the conventional cell.", "The remaining notes are on the crystal's structure and ground state.", "The gap in r²SCAN is typically 20 to 30% too narrow, by our tests."], "caution": "Some of these results are doubtful; see the notes after them.", "values": {"electron_mass_mₑ": 0.4, "electron_masses_by_direction_mₑ": {"along b": 0.32, "at 8° from c": 0.41, "at 8° from the normal to the bc plane": 0.5}, "electron_density_of_states_mass_mₑ": 0.4, "effective_density_of_conduction_states_at_300_K_per_cm3": 6.3e+18, "conduction_bottom_at": "Γ", "distance_to_the_next_conduction_band_eV": 2.88, "hole_mass_mₑ": 4.2, "hole_masses_by_direction_mₑ": {"along b": 2.2, "at 9° from a": 5.5, "at 9° from the normal to the ab plane": 14}, "hole_density_of_states_mass_mₑ": 9.6, "effective_density_of_valence_states_at_300_K_per_cm3": 7.5e+20, "valence_top_at": "zone-boundary point k = (1, 0, −0.5)", "distance_to_the_next_valence_band_eV": 0.15}, "structure": {"cell": {"a": 11.14, "b": 5.88, "c": 4.92, "beta": 110.15}, "sites": [["Ca", "4i", 0.2771, 0, 0.8355], ["Ge", "2a", 0, 0, 0], ["Ge", "4h", 0, 0.2641, 0.5], ["O", "4i", 0.0972, 0, 0.4031], ["O", "4i", 0.3949, 0, 0.5389], ["O", "8j", 0.0983, 0.2205, 0.8898]], "relaxed_in": "r²SCAN", "starting_structure": "a calculated one from the Open Quantum Materials Database"}, "ground_state": {"method": "r²SCAN", "program": "dft", "energy_above_hull_meV_per_atom": 18, "magnetic_order": "none"}, "notes_on_the_results": {"notes": ["HSE06 puts the valence top near k = (0.03, 0.51, −0.24), so the holes' masses may differ from these."], "on_the_method": {"known_error": "We have no test on bands as narrow as its holes', whose masses depend strongly on the functional, and whose real carriers often hop as small polarons, while in our tests the electrons' masses of 12 semiconductors were 8% off HSE06's."}}, "run_times": {"this_property": ["r²SCAN single point with band energies, 5 runs (13 atoms, 60 k-points): from 4 s (bands at 114 k-points) to 17 s (bands at 320 k-points) on 16 vCPUs (AMD EPYC), summing to 54 s.", "BoltzTraP2, band interpolation and Boltzmann transport (13 atoms, 5 bands, 640 irreducible k-points): 7 s on 4 vCPUs (AMD EPYC).", "Together these used 15 vCPU-minutes."]}}